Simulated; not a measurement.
{"step": "W(OH)Cl4* → WOCl4* + H*", "face": "tetragonal WSi₂(112)", "about": "Part of a network of reactions for the thermal atomic layer deposition of WSi2 on itself. The slab was cut from the crystal at rev-vdW-DF2's lattice (a = 3.226, c = 7.858 Å), and is 8.4 Å thick, with its lowest 57% of atoms held and Si outermost. In rev-vdW-DF2 it had the lowest surface energy of 19 endings of 9 low-index faces that aren't polar, each in its smallest cell, at chemical potentials midway between those of the film's equilibria with its two neighbouring solids. In rev-vdW-DF2's tests of this slab with Cl, CO and an adatom, a finer k-mesh than the energies' moved an energy of adsorption by up to 0.005 eV (0.3%), a wider cell (where the site was the same) by 0.04 eV (2.4%), and more held layers by 0.09 eV (5.5%), where the percentages are of those energies' mean size. Its outer atoms shift off their symmetric places, in patterns that lie within 0.02 eV a cell of one another. The film is taken to be this form of the crystal, though it may grow in another, or be amorphous.", "method": "Plane-wave PAW DFT in our DFT code. rev-vdW-DF2 made the structures and vibrations, from starts that learned potentials proposed, and r²SCAN+rVV10, optB88-vdW and RPBE are single points on those structures. optB88-vdW is close kin to rev-vdW-DF2, so their agreement shows little, and RPBE has no dispersion, so it binds large fragments too weakly. A star marks what is adsorbed. Each fragment is alone in its cell on a clean face, where a film that grows is crowded and rough. Energies are electronic, with no zero-point energy unless they say so. The slab is W24Si60, with its lowest 48 atoms held, in a cell of 1.24 nm² by 25 Å, with a dipole correction. Its k-mesh is 2×2 shifted for structures and 3×3 for energies, which are extrapolated from a Gaussian smearing of 0.2 eV. Each energy had a search for lower electronic states. rev-vdW-DF2's also tested for a magnet, and the other methods have spin only where it found one. Wavenumbers are with the slab held still, so by the reduced mass the stretch of a bond to one of its atoms is too low, by up to about half where that atom is much the lighter. Reactants and products are each at their lowest found, and apart, from runs that aren't among those timed here. For a metal complex that any cycle doses, a whole silane, H2, O2, O3 and N2O, that is only among the forms in which it lands from the gas. Atoms count as bonded within 1.22 times the sum of their covalent radii plus 0.1 Å, and hollows of different stacking aren't told apart.", "search": "The learned potential PET-MAD began 18 scans and 40 guesses with the bonds half made, and refined the lowest, which it also tried at 24 other places. Another learned potential climbed from 32 copies of the lowest tops. DFT tried 1 of the lowest paths, and a lower one may exist. Moves between sites and conformers are taken to be faster than the step. One calculator jumped between all these structures, which is the likely cause of any warning on its trajectory's energy.", "known_errors": ["Against 15 barriers of small molecules on Ru, Rh, Ir and NiAl, derived from measurements (three are those of functionals that match molecular beams, one of them RPBE), the mean absolute error was 0.41 eV (46% of the mean size) in rev-vdW-DF2, 0.50 (55%) in r²SCAN+rVV10, 0.35 (39%) in optB88-vdW and 0.16 (18%) in RPBE. On average rev-vdW-DF2 put the 7 from the gas 0.56 eV (77%) too low, the 5 splittings on the surface 0.29 eV (31%) too low and the 3 recombinations 0.28 eV (22%) too high. In rev-vdW-DF2, 29 differences between them of over 0.2 eV (0.87 on average) were 58% off, and 86% had the right sign. So rev-vdW-DF2 missed our pass mark (0.2 eV and 25%, with differences under 50% off and 85% right in sign). RPBE met it. Trends between faces are barely tested. No measured case had a halogen, a precursor or a large ligand, or was on Mo or a silicide.", "In all 26 whole reactions that were checked against tabulated enthalpies (of metal halides, carbonyls and RuO₄), all four methods put the way from the gaseous precursor to the film too far uphill, by a mean 1.6 to 1.9 eV a molecule (47% to 57% of the mean size). Their spread doesn't show this error, and how it's shared among the steps is unknown.", "A random 162 steps were searched again on PET-MAD alone, about three times as hard and from another seed. In rev-vdW-DF2 its top was over 0.1 eV lower (about 14% of a typical barrier) in 24, and that much higher in 11. Only 10 of the lower ones were converged saddles that lead to the products, and those were at most 0.5 eV lower.", "As a test of the program alone, VASP made r²SCAN+rVV10 single points on the same structures for 1099 steps of smaller fragments without spin. Its barriers differed from our DFT code's by a mean 0.004 eV (0.6% of their mean size), and by at most 0.03."], "outcome": "On the lowest proposed path DFT couldn't converge this step's saddle, so the barrier is only an estimate, which may be too high or too low. The top is no stationary point: DFT relaxed it with its reacting coordinates held where PET-MAD's path was highest, and with springs on any other bond within the adsorbate that was about to part. ", "reaction_energy_eV": {"rev-vdW-DF2": -0.5, "r²SCAN+rVV10": -0.35, "optB88-vdW": -0.59, "RPBE": -0.67, "range": "0.32 eV, 61% of their mean size (0.24 eV without RPBE)", "signs": "agree"}, "in_rev-vdW-DF2": {"apart": {"W(OH)Cl4*": "W to 2 Si and 1 W; Cl to 1 Si (×3); O to 1 Si", "WOCl4*": "W to 1 Si and 1 W; Cl to 1 Si; O to 1 Si", "H*": "H to 1 Si"}, "at_the_top": {"bonds_to_the_slab_Å": {"W1–Si(s)": [2.55], "W1–W(s)": [3.24], "Cl2–Si(s)": [2.62], "Cl3–Si(s)": [2.2], "Cl5–Si(s)": [2.21], "H7–Si(s)": [1.9]}, "own_bonds_Å": {"W1–Cl2": 2.41, "W1–Cl3": 2.67, "W1–Cl4": 2.38, "W1–Cl5": 2.59, "W1–O6": 1.78, "O6–H7": 1.16}, "bader_charge_e": -1.23, "bader_charges_e": {"W1": 1.71, "Cl2": -0.49, "Cl3": -0.65, "Cl4": -0.5, "Cl5": -0.68, "O6": -0.92, "H7": 0.3}, "work_function_eV": {"clean": 4.63, "with_it": 5.34}, "d_band_centre_of_the_bonded_atoms_when_clean_eV": -0.31, "largest_move_of_a_slab_atom_Å": 0.46, "wavenumbers_cm-1": "593i 48 65 72 88 94 105 118 133 152 196 206 251 261 270 278 317 368 756 836 928", "structure_Å": "W1 0.00 0.00 1.75; Cl2 -0.26 2.34 2.27; Cl3 0.21 -2.63 2.15; Cl4 0.06 -0.13 4.12; Cl5 2.54 0.22 2.20; O6 -1.72 -0.45 1.65; H7 -2.26 -0.83 0.70; W(s) 0.83 -1.07 -1.18; Si(s) -0.06 1.24 -0.47; Si(s) -0.53 3.59 0.00; Si(s) -0.32 -2.93 0.03; Si(s) 2.76 0.34 0.00; Si(s) -3.24 -1.93 -0.50"}}, "doubts": ["Some of these results are doubtful; see the notes after them."], "notes_on_the_results": {"doubts": ["W(OH)Cl4* moves an atom of the slab by 1.09 Å, so it doesn't simply lie on the face as that was cut."]}, "run_times": ["a search for a fragment's poses with the learned potential PET-MAD (91 atoms): 908 s on 16 vCPUs (AMD EPYC).", "a search for a step's saddles with the learned potential PET-MAD (91 atoms): 2,780 s on 16 vCPUs (AMD EPYC).", "rev-vdW-DF2 search for a saddle and its ends in our DFT code, with the learned potential PET-MAD choosing the steps (91 atoms): 998 s on 16 vCPUs (AMD EPYC).", "rev-vdW-DF2 relaxation of a slab in our DFT code (84 atoms): 26 s on 16 vCPUs (AMD EPYC).", "rev-vdW-DF2 single point on a slab in our DFT code, with a search for lower electronic states, 3 runs (84 to 91 atoms): 16 to 328 s each on 16 vCPUs (AMD EPYC).", "r²SCAN+rVV10 single point on a slab in our DFT code, with a search for lower electronic states, 2 runs (84 to 91 atoms): 82 to 153 s each on 16 vCPUs (AMD EPYC).", "optB88-vdW single point on a slab in our DFT code, with a search for lower electronic states, 2 runs (84 to 91 atoms): 29 to 71 s each on 16 vCPUs (AMD EPYC).", "RPBE single point on a slab in our DFT code, with a search for lower electronic states, 2 runs (84 to 91 atoms): 19 to 54 s each on 16 vCPUs (AMD EPYC).", "searches for saddles and their ends with a learned potential, and not DFT (91 atoms): 12 s on one shared H100.", "rev-vdW-DF2 force constants of an adsorbate by finite differences in our DFT code, 2 runs (91 atoms): 323 to 432 s each on 16 vCPUs (AMD EPYC)."]}